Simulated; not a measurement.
{"formula": "Li8N2Te", "space_group": "I4_1md", "property": "Seebeck coefficient against doping and temperature", "of": {"carriers": "holes"}, "method": {"name": "Boltzmann equation at a constant relaxation time, on HSE06's bands with spin–orbit coupling, as our own script fitted them to its levels and r²SCAN's", "program": "The DFT code and BoltzTraP2 26.3.1", "known_error": "In our only tests with gaps over 1 eV in r²SCAN, on three oxides and TiCoSb, whose gaps reach 2.2 eV, it fell short of all 14 measured coefficients, typically by a third."}, "notes": ["BoltzTraP2 interpolated the bands from 217 k-points that symmetry leaves distinct, and misses further points near the edges by about 2 meV.", "Each mass is that of one parabolic band with as many holes and the same conductivity or Seebeck coefficient.", "The values without an axis are for grains of all orientations side by side.", "While one sign of carrier conducts, the coefficient depends on how the relaxation time changes with energy, and not on its length. The second set of values has scattering in proportion to the density of states, which in doped crystals missed measurements by more, nearly always falling short, and sometimes had the wrong sign.", "Doping only moves the Fermi level in the static crystal's bands, which is crude at 10²¹ per cm³. Phonon drag and polarons are left out, and whether the crystal can be so doped or so heated isn't calculated.", "The remaining notes are on the crystal's structure and ground state.", "The gap in r²SCAN is typically 20 to 30% too narrow, by our tests."], "caution": "Some of these results are doubtful; see the notes after them.", "structure": {"cell": {"a": 7.167, "c": 10.191}, "sites": [["Li", "4a", 0, 0, 0], ["Li", "4a", 0, 0, 0.4178], ["Li", "8b", 0, 0.1542, 0.1845], ["Li", "16c", 0.1861, 0.2456, 0.5476], ["N", "8b", 0, 0.269, 0.3759], ["Te", "4a", 0, 0, 0.7296]], "relaxed_in": "r²SCAN", "starting_structure": "a calculated one from the Materials Project"}, "values": {"net_doping_per_cm3": [1e+18, 1e+19, 1e+20, 1e+21], "seebeck_coefficient_microvolt_per_K": {"300 K": [573, 377, 197, 62], "600 K": [682, 484, 290, 125], "900 K": [747, 549, 353, 172]}, "seebeck_coefficient_with_scattering_by_density_of_states_microvolt_per_K": {"300 K": [468, 276, 124, 5], "600 K": [594, 396, 207, 45], "900 K": [663, 465, 270, 92]}, "seebeck_coefficient_by_axis_microvolt_per_K": {"a": {"300 K": [579, 383, 199, 56], "600 K": [680, 482, 287, 119], "900 K": [744, 546, 349, 169]}, "c": {"300 K": [562, 368, 193, 72], "600 K": [686, 488, 296, 135], "900 K": [752, 554, 358, 177]}}, "conductivity_over_relaxation_time_1e18_per_ohm_m_s": {"300 K": [0.019, 0.18, 1.8, 13], "600 K": [0.014, 0.14, 1.4, 11], "900 K": [0.01, 0.1, 1.0, 8.4]}, "conductivity_over_relaxation_time_by_axis_1e18_per_ohm_m_s": {"a": {"300 K": [0.018, 0.18, 1.7, 13], "600 K": [0.014, 0.14, 1.3, 10], "900 K": [0.0098, 0.098, 0.96, 7.8]}, "c": {"300 K": [0.021, 0.2, 1.9, 14], "600 K": [0.015, 0.15, 1.5, 12], "900 K": [0.012, 0.12, 1.1, 9.6]}}, "fermi_level_below_the_valence_band_top_eV": {"300 K": [-0.1, -0.04, 0.03, 0.16], "600 K": [-0.27, -0.15, -0.03, 0.13], "900 K": [-0.48, -0.3, -0.12, 0.08]}, "conductivity_mass_in_electron_masses": {"300 K": [1.5, 1.5, 1.6, 2.1], "600 K": [2.0, 2.0, 2.0, 2.6], "900 K": [2.7, 2.7, 2.8, 3.3]}, "seebeck_mass_in_electron_masses": {"300 K": [1.9, 1.9, 2.0, 2.1], "600 K": [2.2, 2.2, 2.2, 2.4], "900 K": [2.4, 2.4, 2.4, 2.5]}, "highest_power_factor_over_relaxation_time_1e10_W_per_m_K2_s": {"300 K": 7.6, "600 K": 17, "900 K": 25}, "doping_at_that_power_factor_per_cm3": {"300 K": 2e+20, "600 K": 6e+20, "900 K": 1e+21}, "seebeck_coefficient_at_that_power_factor_microvolt_per_K": {"300 K": 141, "600 K": 158, "900 K": 172}, "gap_of_these_bands_eV": 3.32}, "ground_state": {"method": "r²SCAN", "program": "dft", "energy_above_hull_meV_per_atom": 0, "magnetic_order": "none"}, "notes_on_the_results": {"notes": ["The bands are r²SCAN's, corrected by a fit to HSE06's own levels at 39 k-points. Near the edges the fit misses a point that is left out of it by about 5 meV, on average.", "The bands have a gap of 3.32 eV, against a gap of 2.93 eV in r²SCAN with spin–orbit coupling.", "Within 0.3 eV of their top, the valence bands have maxima at Γ (one valley), at Γ (one valley, 0.03 eV lower) and at Γ (one valley, 0.26 eV lower).", "The highest power factor is sought among the dopings of 10¹⁷ to 10²¹ per cm³ that give the coefficient the carriers' own sign, and leave the Fermi level within 0.5 eV of the gap. At 900 K it is still rising at one of those limits."]}, "run_times": {"this_property": ["r²SCAN+SOC single point with band energies, 5 runs (22 atoms, 75 k-points): from 12 s (bands at 5 k-points) to 83 s (bands at 125 k-points) on 16 vCPUs, summing to 3.2 min.", "Gaussian-process model of a hybrid's correction to the bands, 3 runs: 2 to 4 s each on 4 vCPUs (AMD EPYC), summing to 9 s.", "HSE06+SOC single point with band energies, 2 runs (22 atoms, 16 k-points, light settings): 2.8 min (bands at 15 k-points) and 3.0 min (bands at 19 k-points) on 16 vCPUs (AMD EPYC).", "BoltzTraP2, band interpolation and Boltzmann transport (22 atoms, 28 bands, 217 irreducible k-points): 14 s on 4 vCPUs (AMD EPYC).", "BoltzTraP2, band interpolation and search for valleys (22 atoms, 28 bands, 217 irreducible k-points): 2 s on 4 vCPUs (AMD EPYC).", "Together these used 2.4 vCPU-hours."]}}